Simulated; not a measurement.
{"material": "amorphous Hf₉₁La₉ oxide", "nominal_atomic_percent": {"Hf": 30.8, "La": 3.05, "O": 66.16}, "how_its_cells_were_made": "The learned potential PET-MAD-S 1.6 cooled 6 melts of about 100 atoms (starting temperature 4200 to 4500 K) at 93 to 99 K/ps, with its pressure corrected to DFT's, to 45% of their starting temperature, and then to 300 K in a few ps. VASP, in r²SCAN+rVV10 without spin, then relaxed each glass's atoms and volume at 0 K. Springs kept the hot anions from pairing. So fast a quench leaves more disorder than a real glass has, and the composition may really crystallise or unmix.", "cells": 6, "density": {"method": "The volume that VASP's r²SCAN+rVV10 gave after the learned potential's quench.", "known_error": "It was 4% from the measured density (root mean square) in 45 oxide glasses and dense films.", "g_per_cm3": 9.17}, "thermal_conductivity": {"method": "Calculated by the harmonic theory of Allen and Feldman, in r²SCAN+rVV10 without spin, by our plane-wave PAW DFT code. That relaxed each cell's atoms again at its volume, to 0.003 eV/Å, and found its force constants by perturbation theory, at 500 eV and Γ. They were interpolated to 4×4×4 wavevectors, with the long-ranged forces of the Born charges. A mode's diffusivity sums its couplings to the others by the heat flux, and we gave that sum's delta function a Gaussian's standard deviation of 1.1 meV, which is four spacings of the lower half of the modes. The modes have Bose–Einstein statistics, and the structure is frozen at every temperature. Anharmonicity, the long free paths of sound waves, any electrons' heat and a film's interfaces are left out.", "known_error": "It usually reads low, and it failed its check on films. For about 55 bulk oxide glasses at room temperature, it gave a median 0.8 of the measured value, and 0.65 to 1.1 for eight in ten. About a quarter of those were measured as diffusivities, which we multiplied by our own heat capacities. For 19 oxide and nitride films the median was 0.8 too, but that range was 0.5 to 1.6, and it predicted the changes between one laboratory's films no better than assuming none. In–Zn and In–Ga–Zn oxides read 0.45 to 0.75, and no oxide of Hf or Zr could be checked. Other temperatures are nearly unchecked, and the cold values can be much lower still, as Si₃N₄'s was at 100 K.", "numerical_tests": "In tests on three to fourteen oxide cells each, other k-points, a higher cutoff or HSE06 moved the value at 300 K by under 2%. Twice the atoms moved Al₂O₃'s by 2%, and SiO₂'s by −1 ± 8%. VASP's force constants, with our own sum, agreed within 3% in two cells.", "cautions": ["Some of these results are doubtful; see the notes after them."], "at_300_k_w_per_m_k": 0.835, "its_standard_error_over_the_cells": 0.01, "by_cell_at_300_k_w_per_m_k": {"1": 0.832, "2": 0.831, "3": 0.806, "4": 0.897, "5": 0.811, "6": 0.835}, "thermal_diffusivity_at_300_k_mm2_per_s": 0.333, "by_temperature_w_per_m_k": {"100 K": 0.415, "150 K": 0.57, "200 K": 0.688, "250 K": 0.774, "300 K": 0.835, "400 K": 0.912, "500 K": 0.954, "600 K": 0.98}, "notes_on_the_results": {"cautions": ["In cell 6, some interpolated modes away from Γ are imaginary, and are left out."]}}, "minimum_thermal_conductivity": {"method": "Cahill and Pohl's formula, for comparison, with the speeds of sound from Voigt's averages of VASP's r²SCAN+rVV10 elastic constants. For those a learned potential proposed how the ions follow a strain.", "known_error": "For about 75 oxides and nitrides, the value at 300 K was a median 1.0 times the measured one, and 0.7 to 1.6 for eight in ten. Such cells' Young's moduli average about a fifth under the measured ones, so the speeds are probably a tenth low.", "longitudinal_and_transverse_speeds_km_per_s": [4.77, 2.45], "at_300_k_w_per_m_k": 0.9, "at_high_temperature_w_per_m_k": 0.99}, "thermodynamics": {"method": "Our harmonic sums over the same r²SCAN+rVV10 modes of our DFT code, at constant volume.", "known_error": "They weren't checked against measurements. They leave out anharmonicity, expansion, the glass transition and the configurational entropy.", "heat_capacity_j_per_g_k": {"100 K": 0.118, "150 K": 0.174, "200 K": 0.217, "250 K": 0.25, "300 K": 0.274, "400 K": 0.304, "500 K": 0.321, "600 K": 0.331}, "vibrational_entropy_at_300_k_j_per_k_and_mole_of_atoms": 20.8, "zero_point_energy_mev_per_atom": 66.0}, "vibrations": {"method": "Our sums over the same harmonic r²SCAN+rVV10 modes and Allen–Feldman diffusivities of our DFT code, with the cells pooled. A participation ratio is 1 where all atoms share a mode's energy equally.", "known_error": "They weren't checked against measurements. In four cells of various glasses, VASP's wavenumbers agreed within about 5 cm⁻¹ (root mean square). So small a cell describes the lowest band poorly, and overstates a localised mode's participation ratio.", "columns": ["per cent of the modes", "their mean diffusivity in mm²/s", "per cent of the conductivity at 300 K", "their mean participation ratio at Γ", "per cent of the infrared intensity at Γ, by the Born charges of every cell"], "by_wavenumber_per_cm": {"0 to 50": [2.0, 0.748, 5.7, 0.16, 0.2], "50 to 100": [8.9, 0.456, 15.8, 0.24, 1.1], "100 to 150": [10.7, 0.388, 15.8, 0.26, 1.7], "150 to 200": [9.3, 0.331, 11.4, 0.32, 3.5], "200 to 250": [8.1, 0.238, 6.9, 0.35, 6.2], "250 to 300": [6.7, 0.255, 5.8, 0.32, 12.7], "300 to 350": [6.4, 0.297, 6.1, 0.33, 17.0], "350 to 400": [6.6, 0.32, 6.4, 0.33, 15.6], "400 to 450": [7.0, 0.323, 6.3, 0.33, 12.1], "450 to 500": [7.2, 0.31, 5.8, 0.33, 9.0], "500 to 550": [6.8, 0.291, 4.7, 0.31, 7.2], "550 to 600": [5.4, 0.289, 3.4, 0.3, 5.2], "600 to 650": [4.2, 0.279, 2.3, 0.26, 3.0], "650 to 700": [3.3, 0.287, 1.6, 0.28, 1.7], "700 to 750": [3.5, 0.247, 1.4, 0.23, 1.7], "750 to 800": [2.6, 0.139, 0.5, 0.13, 1.1], "800 to 850": [1.1, 0.067, 0.1, 0.06, 0.9], "850 to 900": [0.3, 0.033, 0.0, 0.02, 0.3]}}, "dielectric_response": {"method": "Perturbation theory in r²SCAN+rVV10 by our DFT code, on a shifted 2×2×2 mesh, with the ions' part from the harmonic modes at Γ. One soft mode can dominate that part in a cell, so these are medians over every cell.", "known_error": "These weren't themselves checked against measurements. In 356 oxide cells both constants were a median 2% above those of a method in VASP, whose static constant erred by about 25% against measured oxides. That one was 1.6 to 1.8 times too high for five of nine films with much La or Zr, and only 0.4 to 0.6 of the four highest measured constants, those of Nb₂O₅, SrTa₂O₆, LaLuO₃ and a bismuth borate.", "electronic_dielectric_constant": 4.36, "static_dielectric_constant": 21.0, "mean_born_charges_e": {"Hf": 4.99, "La": 4.28, "O": -2.52}}, "run_times": ["r²SCAN+rVV10 relaxation, perturbation theory with a field and Allen–Feldman sums in our DFT code, 6 runs (98 to 103 atoms): 788 to 1,056 s each on 16 vCPUs (AMD EPYC)."]}